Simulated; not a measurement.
{"formula": "Eu2SI2", "space_group": "R-3m", "property": "band gap", "method": {"name": "HSE06, without phonons or spin–orbit coupling", "program": "our DFT code", "known_error": "In our tests on three rock-salt chalcogenides of divalent europium, HSE06's gap was 1 to 1.5 eV narrower than the measured one, and we have no test on its other compounds."}, "notes": ["The least direct gap is taken within one spin.", "With divalent europium this gap depends on the code: VASP's is usually about 0.3 eV narrower than our DFT code's.", "Spin–orbit coupling, which is left out, may narrow this gap.", "In our tests on 207 iodides, it took 0.2 eV off the gap in the median, and up to 0.5.", "HSE06 with spin–orbit coupling isn't set up here for magnets.", "Coordinates of k are in the reciprocal axes of the conventional cell.", "The remaining notes are on the crystal's structure and ground state.", "r²SCAN can make the volume of a compound of divalent Eu 5% too small.", "r²SCAN puts europium's filled 4f states too high, so the real gap may be much wider than r²SCAN's.", "r²SCAN+rVV10 can choose the wrong magnetic order, or give one to a crystal that really has none."], "caution": "The crystal's structure or ground state is in some doubt; see the notes after the results.", "structure": {"cell": {"a": 4.344, "c": 31.715}, "sites": [["Eu", "6c", 0, 0, 0.3842], ["S", "3a", 0, 0, 0], ["I", "6c", 0, 0, 0.2203]], "relaxed_in": "r²SCAN+rVV10", "starting_structure": "a calculated one from the Alexandria database"}, "values": {"band_gap_eV": 1.59, "gap_type": "indirect", "valence_top_at": "Γ", "conduction_bottom_at": "zone-boundary point k = (0.5, 0, 0.5)", "least_direct_gap_eV": 1.78, "least_direct_gap_at": "zone-boundary point k = (0.5, 0, 0.5)", "band_gap_with_spin_orbit_eV": null}, "ground_state": {"method": "r²SCAN+rVV10", "program": "our DFT code", "energy_above_hull_meV_per_atom": 44, "band_gap_eV": 0.07, "band_gap_with_spin_orbit_eV": 0.0, "magnetic_order": "ferromagnetic", "kind_of_order_is_decided_in_this_method": false}, "notes_on_the_results": {"notes": ["Both edges belong to the majority spin.", "The remaining notes are on the crystal's structure and ground state.", "The magnetic order is undecided, since the lowest states are too close to rank with confidence."]}, "run_times": {"this_property": ["Our DFT code, HSE06 single point with band energies (5 atoms, 49 k-points, bands at 4 k-points, spin-polarised): 36 s on 16 vCPUs (Intel Xeon)."]}}